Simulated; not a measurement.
{"formula": "Cs2NiFeS4", "space_group": "Fddd", "property": "magnetic ground state among collinear orders", "method": {"name": "r²SCAN+rVV10", "program": "dft", "known_error": "On insulators without a U in our tests, it told rightly whether a magnet has a net moment or is an antiferromagnet in 124 of 135, missed measured ordered moments by 0.4 μB on average, and gave an order to 9 of 22 that really have none. Its competing phases and elements may have used any of our builds. Put on one zero, their energies agreed within 0.13 meV per atom in nine of ten, but about one magnetic run in fifty ended in another state."}, "notes": ["The moments are spins alone, and a site's is that within a sphere whose radius is about 0.4 of its atom's shortest bond.", "r²SCAN's large moments can open a gap in a chalcogenide or pnictide of Fe, Co or Ni that is really a metal, as FeSe is, though a real gap may also be over twice as wide."], "caution": "Some of these results are doubtful; see the notes after them.", "structure": {"origin_choice": 2, "cell": {"a": 5.516, "b": 13.582, "c": 24.091}, "sites": [["Cs", "16g", 0.125, 0.125, 0.3023], ["Ni", "8a", 0.125, 0.125, 0.125], ["Fe", "8b", 0.125, 0.125, 0.625], ["S", "32h", 0.1274, 0.2853, 0.8247]], "relaxed_in": "r²SCAN+rVV10", "starting_structure": "a calculated one from the Alexandria database"}, "values": {"magnetic_order": "antiferromagnetic", "kind_of_order_is_decided_in_this_method": true, "net_moment_μB_per_formula_unit": 0.0, "site_moments_μB": {"Ni": [1.16, -1.16], "Fe": [3.18, -3.18]}, "list_of_orders": [{"order": "the ground state's order (spins opposed in all of the Fe–Ni pairs at 2.76 Å, all at 6.79 Å and all of the Ni–Ni pairs at 7.05 Å)", "energy_meV_per_magnetic_atom": -4.8}, {"order": "spins opposed in all of the Fe–Ni pairs at 2.76 Å, all at 6.79 Å and half of the Ni–Ni pairs at 7.05 Å", "energy_meV_per_magnetic_atom": -2.5}, {"order": "spins opposed in all of the Fe–Ni pairs at 2.76 Å, none at 6.79 Å and half of the Ni–Ni pairs at 7.05 Å", "energy_meV_per_magnetic_atom": -0.6}, {"order": "Fe opposed to Ni (spins opposed in all of the Fe–Ni pairs at 2.76 Å, all at 6.79 Å and none of the Ni–Ni pairs at 7.05 Å)", "energy_meV_per_magnetic_atom": 0}]}, "ground_state": {"method": "r²SCAN+rVV10", "program": "dft", "energy_above_hull_meV_per_atom": 48}, "notes_on_the_results": {"notes": ["By their coarse meshes of k-points, the list's energies can be several meV off.", "Spins are opposed in all of the Fe–Ni pairs at 2.76 Å. The spins form (111) layers 1.2 Å apart, two up and two down.", "This is the lowest state found from 15 collinear starts. The list's distances and energies, per Ni or Fe atom, are from rougher runs with fewer k-points, on the structure relaxed from parallel spins. With the full k-points, and relaxed only where that promised a gain, this state lies 4.8 meV per Ni or Fe atom below the state that parallel spins led to. Relaxing this order promised next to no gain, so its structure is the one to which the parallel start relaxed. Some spins of a parallel start turned over by themselves, so there is no relaxed parallel state to compare with. The list leaves out further states, from +168 up."]}}